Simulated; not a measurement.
{"series": "Ru(cymene)(chd)* → Ru(chd)* + cymene* (cymene is p-cymene, C10H14) (chd is 1,3-cyclohexadiene, C6H8) on Ru(10-15)", "what_changes": "the layer that covers the face", "about": "These values are gathered from the members' own records, and the series may have further members that aren't given here. A pair of members is compared in the methods that have both. The methods disagree on it if two put it in opposite orders, each by more than any stated margin, and it's otherwise too close to tell if one is within that margin. Signs are counted likewise. A percentage is null where the mean size is within the margin. Agreement between methods doesn't show that they're right.", "quantities": [{"quantity": "the top above the free molecule, in eV", "methods_and_checks": ["Plane-wave PAW DFT. rev-vdW-DF2 made the structures and vibrations, from starts that learned potentials proposed, and r²SCAN+rVV10, optB88-vdW and RPBE are single points on those structures. optB88-vdW is close kin to rev-vdW-DF2, so their agreement shows little. RPBE has no dispersion, so it binds large fragments too weakly, to the slab and to each other. A star marks what is adsorbed. Energies are electronic, with no zero-point energy unless they say so. PET-MAD ran with D3 dispersion. A covered cell keeps its whole layer, and no barrier to getting through that is counted. Against 15 barriers of small molecules on Ru, Rh, Ir and NiAl, derived from measurements (three are those of functionals that match molecular beams, one of them RPBE), the mean absolute error was 0.41 eV (46% of the mean size) in rev-vdW-DF2, 0.50 (55%) in r²SCAN+rVV10, 0.35 (39%) in optB88-vdW and 0.16 (18%) in RPBE. On average rev-vdW-DF2 put the 7 from the gas 0.56 eV (77%) too low, the 5 splittings on the surface 0.29 eV (31%) too low and the 3 recombinations 0.28 eV (22%) too high. In rev-vdW-DF2, 29 differences between them of over 0.2 eV (0.87 on average) were 58% off, and 86% had the right sign. So rev-vdW-DF2 missed our pass mark (0.2 eV and 25%, with differences under 50% off and 85% right in sign). RPBE met it. Trends between faces are barely tested. No measured case had a halogen, a precursor or a large ligand, or was on Mo or a silicide. That check is of clean faces. Among spectators only two values were checked, water's binding among O on Ru and CO's barrier to burning among O on Rh (with 0.44 of a layer, against the measured 0.5), and the mean absolute error was 0.18 eV (20% of the mean size) in rev-vdW-DF2, 0.33 (37%) in r²SCAN+rVV10, 0.18 (21%) in optB88-vdW and 0.27 (30%) in RPBE. These are too few for a pass."], "members": [{"member": "none", "rev-vdW-DF2": -5.01, "r²SCAN+rVV10": -5.73, "optB88-vdW": -4.84, "RPBE": -1.27}, {"member": "cymene*, 1 in the cell, or 0.6 a nm² (cymene is p-cymene, C10H14)", "note": "The Ru–C distance is already 2.55 Å in the minimum before this saddle, which is past what counts as a bond. Its own record lists doubts.", "rev-vdW-DF2": -4.34, "r²SCAN+rVV10": -5.03, "optB88-vdW": -4.32, "RPBE": 0.04}, {"member": "CO*, 10 in the cell, or 5.9 a nm²", "note": "On the lowest proposed path DFT couldn't converge this step's saddle, so the barrier is only an estimate, which may be too high or too low. Its own record lists doubts.", "r²SCAN+rVV10": -3.76, "optB88-vdW": -2.74}, {"member": "NH*, 10 in the cell, or 5.9 a nm²", "note": "The Ru–C distance is already 2.82 Å in the minimum before this saddle, which is past what counts as a bond. Its own record lists doubts. ", "r²SCAN+rVV10": -1.68, "optB88-vdW": -1.26, "RPBE": 2.56}, {"member": "O*, 10 in the cell, or 5.9 a nm²", "note": "The Ru–C distance is already 2.65 Å in the minimum before this saddle, which is past what counts as a bond. Its own record lists doubts. ", "r²SCAN+rVV10": -3.1, "optB88-vdW": -2.73, "RPBE": 1.27}, {"member": "H*, 20 in the cell, or 11.8 a nm²", "note": "On the lowest proposed path DFT found no saddle, and its start relaxed straight to the products. Its own record lists doubts.", "rev-vdW-DF2": -3.06, "r²SCAN+rVV10": -3.6, "optB88-vdW": -2.94, "RPBE": 0.61}]}]}